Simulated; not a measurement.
{"formula": "Y3Ir2Zn", "space_group": "P4/mmm", "property": "electric field gradients and quadrupole couplings", "method": {"name": "r²SCAN", "program": "dft", "known_error": "These runs use's own PAW data, which differ from the ground state's."}, "notes": ["The gradients are for atoms at rest. Vzz is the tensor's principal value of largest size. A coupling is the size of eQVzz/h, for the isotope's tabulated quadrupole moment Q (Stone, IAEA, INDC(NDS)-0833, 2021). A site's number counts its element's sites in the structure's order.", "Spin–orbit coupling is left out, which can move the gradients at and beside Ir. In our tests it moved some heavy elements' by next to nothing, and Bi's in Bi₂Se₃ by over half."], "caution": "Some of these results are doubtful; see the notes after them.", "structure": {"cell": {"a": 3.455, "c": 10.458}, "sites": [["Y", "1a", 0, 0, 0], ["Y", "2g", 0, 0, 0.321], ["Ir", "2h", 0.5, 0.5, 0.1645], ["Zn", "1d", 0.5, 0.5, 0.5]], "relaxed_in": "r²SCAN", "starting_structure": "a calculated one from the Open Quantum Materials Database"}, "values": {"sites": {"Y1": {"Vzz_1e21_V_per_m2": 0.56, "asymmetry": 0.0}, "Y2": {"Vzz_1e21_V_per_m2": -0.46, "asymmetry": 0.0}, "Ir": {"Vzz_1e21_V_per_m2": -4.63, "asymmetry": 0.0, "Vzz_axis": "along c", "isotope": "191Ir", "quadrupole_coupling_size_MHz": 91.4, "highest_NQR_line_MHz": 45.7}, "Zn": {"Vzz_1e21_V_per_m2": 3.02, "asymmetry": 0.0, "isotope": "67Zn", "quadrupole_coupling_size_MHz": 8.92, "highest_NQR_line_MHz": 2.68}}}, "ground_state": {"method": "r²SCAN", "program": "dft", "energy_above_hull_meV_per_atom": 54, "magnetic_order": "none"}, "notes_on_the_results": {"notes": ["By Löwdin's projections in the DFT code, Ir's d orbitals hold 8.16 electrons, and dxy + dx²−y² − (dxz + dyz)/2 − dz² is 0.00, with z along the axis of Vzz. These counts move charge from anions to cations, so they compare only between sites with like neighbours, and to about 0.03 electron. A positive imbalance makes Vzz more positive, but uneven p orbitals, which aren't counted, often outweigh it.", "The gradient at Ir is less sure than the known error says.", "At Y1, Y2 and Zn, a coarser mesh of k-points may change the gradient by up to a quarter, or by 0.04 × 10²¹ V/m² where it is small."]}, "run_times": {"this_property": ["r²SCAN single point with electric field gradients (6 atoms, 3,240 k-points): 55 s on 4 vCPUs (Intel Xeon).", "r²SCAN single point with electric field gradients on a coarser k-mesh as a check (6 atoms, 1,452 k-points): 37 s on 4 vCPUs (Intel Xeon).", "r²SCAN single point (6 atoms, 726 k-points): 19 s on 4 vCPUs (AMD EPYC).", "Together these used 7.4 vCPU-minutes."]}}